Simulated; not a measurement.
{"formula": "RbLaW2O8", "space_group": "C2/m", "property": "point defect", "of": {"defect": "Eu on La's site"}, "method": {"name": "r²SCAN supercell at one k-point, searched from several starting structures in PBEsol, corrected for its size, and set against HSE06's band edges", "program": "VASP 6.6.1, with our DFT code for the band edges and the permittivity, and pydefect 0.10.1 for the correction", "known_error": "Levels of a 4f shell weren't checked against measurement, but in r²SCAN Eu's lay 1.1 and 2.9 eV nearer the valence band, in two crystals, than an empirical model of spectra puts them; formation energies were 0.5 eV off for Schottky and Frenkel pairs, nearly all in halides, and a like calculation of neutral oxygen vacancies was 0.8 eV off."}, "notes": ["Charges from +2 to −2 were calculated, in a supercell of 96 atoms whose images lie 10.9 Å apart. There, at one mean-value k-point, away from Γ, VASP relaxed 17 defect structures with PBEsol, and then, with r²SCAN, the best at each charge that the defect held. A relaxation stops, often at its first step in the second functional, once it is predicted to gain under 4 meV more in the first or 8 meV in the second, and that gain is counted. One that runs out of steps may have up to 50 meV left. The size correction (after Kumagai and Oba) uses a static permittivity of 12.3 to 14.2 by axis.", "Where Eu has a partly filled d or f shell, its levels are less sure, since r²SCAN misplaces such a shell. Spin–orbit coupling is left out, though it is strong in the f shell of Eu.", "The remaining notes are on the crystal's structure and ground state.", "In a wide-gap oxide of Ti, V, Nb, Ta, Mo or W, the gap in r²SCAN is typically 0 to 15% below the measured edge of absorption, by our tests."], "caution": "Some of these results are doubtful; see the notes after them.", "values": {"host_band_gap_eV": 5.2, "stable_charges": [0, -1], "transition_levels": [{"charges": "0/-1", "above_valence_band_eV": 3.18, "below_conduction_band_eV": 2.02}], "formation_energy_with_fermi_level_at_valence_band_top_eV": {"+2": 0.32, "0": 0.12, "-1": 3.31}, "formation_energy_with_fermi_level_in_mid_gap_eV": 0.12, "growth_for_these_energies": {"favours_the_defect": "most", "chemical_potentials_from_elements_at_0_K_eV": {"Eu": -7.2, "La": -8.96}, "in_equilibrium_with": ["solid RbEuW₂O₈ from the Materials Project"]}, "unpaired_electrons": {"0": 6, "-1": 7}, "capture_of_a_carrier": {"charge_before": -1, "captures": "hole", "zero_phonon_line_eV": 3.18, "relaxation_energy_eV": 0.52, "mean_phonon_energy_meV": 64, "huang_rhys_factor": 8.1, "classical_barrier_to_nonradiative_capture_eV": 3.41, "emission_peak_if_radiative_eV": 2.66, "emission_width_at_300_K_eV": 0.47}}, "structure": {"cell": {"a": 10.39, "b": 10.941, "c": 7.682, "beta": 126.03}, "sites": [["Rb", "4i", 0.1853, 0, 0.5322], ["La", "4g", 0, 0.1973, 0], ["W", "4h", 0, 0.3369, 0.5], ["W", "4i", 0.3024, 0, 0.0672], ["O", "4i", 0.0836, 0, 0.9084], ["O", "4i", 0.4859, 0, 0.6547], ["O", "8j", 0.0438, 0.2389, 0.3571], ["O", "8j", 0.1667, 0.3745, 0.0519], ["O", "8j", 0.2154, 0.3743, 0.7307]], "relaxed_in": "r²SCAN", "starting_structure": "a measured one from the Crystallography Open Database"}, "ground_state": {"method": "r²SCAN", "program": "our DFT code", "energy_above_hull_meV_per_atom": 0, "magnetic_order": "none"}, "notes_on_the_results": {"notes": ["Aligned by the mean electrostatic potential, HSE06's valence-band top lies 0.72 eV below r²SCAN's, and its conduction-band bottom 0.46 eV above r²SCAN's, whose gap is 4.01 eV with the supercell's settings. These values leave out spin–orbit coupling, which narrows the ground state's gap by 0.08 eV. Unless it is said below, a deep level stays put while those edges move, so its depth changes by that edge's shift.", "No positive state was found to be stable in the gap (though the crossing (+2/0) lies only 0.10 eV inside the valence band).", "At a charge of 0, with six unpaired electrons and 97% of the atoms' spin on one Eu, it has 8 O at 2.41 to 2.50 Å, where La had 8 O at 2.47 to 2.57 Å. At a charge of −1, with seven unpaired electrons and 95% of the atoms' spin on one Eu, it has 8 O at 2.46 to 2.62 Å, where La had 8 O at 2.47 to 2.57 Å.", "At a charge of −1 the defect can capture a hole from the valence-band top, which frees 3.18 eV. The atoms then move, by 2.1 amu^½ Å in mass-weighted distance, and give 0.52 eV to phonons, so the emission peaks at 2.66 eV. Of that relaxation, 0.28 eV is the correction for the cell's size, mostly for the ions' polarisation beyond it. The motion and its forces are only those within the cell. By the forces that set off that motion, the phonons' mean energy is 64 meV, and so the Huang–Rhys factor is 8.1. That makes the band 0.43 eV wide at half its height in the cold, and 0.47 eV at 300 K. The two states' parabolas cross 3.4 eV up, which is the classical barrier to capture without light. Any error in HSE06's gap passes into these energies. Stiff modes rule the phonons' mean energy, so the Huang–Rhys factor is a lower bound. This isn't the light of a transition within Eu's own d or f shells, which wasn't calculated. The hole is taken from its band's edge, though by this method it first traps itself in this crystal, by 0.74 eV, which would lower the zero-phonon line by as much. In our tests in GaN, this method's emission peaks were 0.15 to 0.9 eV too low.", "O₂ is taken as no richer than at 1000 K and 1 bar, and all else is at 0 K. With the Fermi level less than 1.89 eV below the conduction-band bottom its energy is below zero, so it would form until it had pushed the Fermi level back.", "At a charge of +2, where it isn't stable, the last carriers may be the band's own, which only so small a cell holds near the defect. Each charge's spin was set by Hund's rule. An electron that might trap itself beside it wasn't sought. Only the nearest neighbours are listed, so longer bonds may be left out. In such a compound of W, HSE06's gap may be too wide as well as too narrow, and the levels' depths err with it. The edges' error also passes into the formation energies of charged states, and of those with a shallow or localised carrier.", "Another form of this crystal is 2 meV per atom lower, so this one may be unstable to a distortion that this supercell can't hold."]}, "run_times": {"this_property": ["Our DFT code, r²SCAN single point (24 atoms, 3×3×3 k-mesh): 12 s on 4 vCPUs (Intel Xeon 6975P-C).", "Our DFT code, HSE06 single point with band energies (24 atoms, 16 k-points, bands at 4 k-points): 57 s on 16 vCPUs (AMD EPYC).", "Our DFT code, r²SCAN single point with band energies (24 atoms, 60 k-points, bands at 4 k-points): 9 s on 16 vCPUs (Intel Xeon).", "Our DFT code, r²SCAN DFPT Γ-point phonons, permittivity and Born charges with their ground state (24 atoms, 3×3×3 k-mesh, further k-points of its own for the field's response): 6 s on one H100 GPU.", "pydefect, finite-size charge corrections, 18 runs: 2 to 4 s each on 4 vCPUs, summing to 49 s.", "Its runs, timed or not, include those on the perfect crystal, and any on an element, but not those behind its hull of competing phases."]}}